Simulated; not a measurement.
{"formula": "Pd2HfF8", "space_group": "C2/m", "property": "orbital make-up of the electronic states", "method": {"name": "r²SCAN, with Löwdin's projections of the states", "program": "our DFT code", "known_error": "In our tests on 61 crystals, our DFT code and VASP agreed within 0.05 eV on a centre and 1 point on a share nine times in ten, but another choice of orbitals often changes a share by 10 to 60% of itself, and typically moves a centre by 0.1 eV, or by 0.3 for an early metal's d and 0.7 for a metal's p."}, "notes": ["Our DFT code projects the states on free atoms' orbitals, made orthogonal by Löwdin's method, and our own script averages over energy, so counts and shares are approximate.", "A shell's centre is the mean energy of the middle 80% of its filled states, over all its element's atoms, and its marks are the means around their 10% and 90% points. Its count includes its share of the bonds, so a formally empty shell has one too.", "What a shell has below the lowest energy that is counted, as in the 2s bands of N, O and F, is left out, so its count can be short.", "Energies are from the valence-band top, and states are counted down to −12 eV. A shell may have gaps between its marks, so its centre is a mean and needn't be a level. Weight in a distant band can pull a mark far out, and the centre too.", "The shares of the highest filled and the lowest empty state are means over any states that are degenerate with them. Those within 0.3 eV can differ, since a flatter band nearby can outweigh that state.", "The rest of the states lies in shells that aren't named, such as most elements' outer s, or in no orbital, as between the atoms. Most metals' empty p shells aren't projected on, so their neighbours' counts and shares take in part of that weight.", "These states are calculated without spin–orbit coupling, which would split Hf 5d.", "The remaining notes are on the crystal's structure and ground state.", "r²SCAN can choose the wrong magnetic order, or give one to a crystal that really has none."], "caution": "The crystal's structure or ground state is in some doubt; see the notes after the results.", "values": {"filled_shells": {"Pd 4d": {"electrons_per_atom": 8.3, "centre_eV": -1.43, "lower_mark_eV": -4.9, "upper_mark_eV": -0.2}, "Hf 5d": {"electrons_per_atom": 1.4, "centre_eV": -4.65, "lower_mark_eV": -5.8, "upper_mark_eV": -2.6}, "F 2p": {"electrons_per_atom": 5.6, "centre_eV": -3.66, "lower_mark_eV": -5.3, "upper_mark_eV": -1.9}}, "shares_within_0.3_eV_of_the_valence_band_top_percent": {"Pd 4d": 64, "F 2p": 33, "Hf 5d": 1, "the rest": 3}, "shares_within_0.3_eV_of_the_conduction_band_bottom_percent": {"Pd 4d": 76, "F 2p": 19, "Hf 5d": 1, "the rest": 4}, "shares_of_the_highest_filled_state_percent": {"Pd 4d": 62, "F 2p": 35, "Hf 5d": 1, "the rest": 3}, "shares_of_the_lowest_empty_state_percent": {"Pd 4d": 78, "F 2p": 16, "Hf 5d": 1, "the rest": 5}}, "structure": {"cell": {"a": 9.631, "b": 7.233, "c": 4.443, "beta": 96.59}, "sites": [["Pd", "4i", 0.377, 0, 0.7351], ["Hf", "2a", 0, 0, 0], ["F", "4i", 0.1534, 0, 0.7352], ["F", "4i", 0.3969, 0, 0.2407], ["F", "8j", 0.1057, 0.2013, 0.2388]], "relaxed_in": "r²SCAN", "starting_structure": "a calculated one from the Alexandria database"}, "ground_state": {"method": "r²SCAN", "program": "our DFT code", "energy_above_hull_meV_per_atom": 69, "magnetic_order": "antiferromagnetic"}, "notes_on_the_results": {"notes": ["The remaining notes are on the crystal's structure and ground state.", "Without a U, the gap in r²SCAN of a compound with moments on an open d shell can be several times too narrow."]}, "run_times": {"this_property": ["Our DFT code, r²SCAN single point with density of states (22 atoms, 80 k-points, 640-point k-mesh for the density of states, spin-polarised): 1.7 min on 16 vCPUs (AMD EPYC)."]}}